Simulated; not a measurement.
{"molecule": "GeCl3(OtBu)", "what": "The cross section and rate for the ionisation of (tert-butoxy)trichlorogermane by electrons, with its polarisability, in the gas", "formula": "C4H9Cl3GeO", "ligands": {"OtBu": "tert-butoxo"}, "about": "Each species is calculated as one molecule in vacuum, in its lowest form found. Molecules are chosen to fill series, and some have never been made.", "series": ["The ions of MCl3(OtBu), in the gas", "The ions of Ge(OtBu)X3, in the gas", "The ions of GeCl3X, in the gas"], "method": {"structure": "The lowest form found of the neutral, a singlet, from starts that the learned potential OrbMol-v2 proposed. It was relaxed in ωB97X-D3(BJ), in PySCF.", "cross_section": "The binary-encounter-Bethe (BEB) model of Kim and Rudd (Phys. Rev. A 50, 3954), a formula with no fitted constant, on the binding and kinetic energies of Hartree–Fock orbitals from PySCF 2.15.1. Those are in def2-TZVP. The level with the largest share (82%) of the orbital that ωB97X-D3(BJ)'s ion lacks is moved to ωB97M-V's vertical ionisation energy, as is any that lies above that, and the others keep Hartree–Fock's energies, which are often too deep. The rates depend strongly on those levels, so they're rougher than the peak. It's the total over all the ions that a collision gives, but leaves out excitation followed by autoionisation. Orbitals of like energies are listed together. Atoms beyond Ne have that basis uncontracted, and SBKJC core potentials, after Huo and Kim (Chem. Phys. Lett. 319, 576). Ionisation from those cores is left out.", "on_G₀W₀'s_levels": "The same sum, on ωB97X-D3(BJ)'s orbitals in that basis, with their binding energies from PySCF's G₀W₀ (density-fitted, by analytic continuation), and with no level moved. Each estimates a band of the photoelectron spectrum, without spin–orbit coupling, though beyond about 20 eV a real band often breaks up into satellites. Levels that DFT puts deeper than 40 eV only keep DFT's energies, and are marked so. A level's make-up is Löwdin's, in the free atoms' orbitals.", "dipole_and_polarisability": "ωB97M-V without its VV10 term, in PySCF, with all electrons in x2c-TZVPPall and diffuse functions. The polarisability is the electronic part alone, from the dipole in small static fields."}, "checks_against_measurements": ["On 13 measured peak cross sections of main-group molecules (etchants, CO2 and halides of Si, Ga, Ge and Sn), BEB on Hartree–Fock's levels is off by a mean of 1.54 Å² (20.6%), and it misses the limits that were set beforehand (20% in values, 50% in their differences, and 85% of those with the right sign). Its mean signed error is -9.8%, and its largest is 3.71 Å². Its differences between related molecules are 38% off, and 10 of the 11 that are clearly not zero have the right sign. On those 13, BEB on G₀W₀'s levels is off by 22.7%, and misses the limits too. On 7 more (alcohols, oxides of nitrogen and C2H2), which are too few to judge, the two are off by 12.5% and 20.6%, or 16.1% and 19.5% with a rough value for SiMe4.", "The rates, and the cross sections away from the peak, aren't checked.", "On 240 measured photoelectron bands up to 20 eV, of 50 small closed-shell molecules with no metal (matched in order), G₀W₀ is off by a mean of 0.24 eV (1.6%) and at most 1.0 eV, which passes the limit of 3% that was set beforehand. On 58 measured first bands of closed shells, many with heavy atoms, G₀W₀ is off by a mean of 0.15 eV (1.3%) and at most 0.5 eV, which passes the limit of 3% that was set beforehand. Radicals' aren't checked.", "On 16 measured polarisabilities (of hydrides, halides, three metallocenes and OsO4), ωB97M-V is off by a mean of 0.31 Å³ (3.6%), which passes the limit of 6% that was set beforehand, as do its trends. It had no case like this one, so this counts as unchecked."], "vertical_ionisation_energy_eV": {"ωB97M-V": 10.53, "PBE0-D3(BJ)": 10.26, "r²SCAN-D4": 9.96, "B2GP-PLYP-D3(BJ)": 10.69}, "Hartree–Fock_orbitals_[binding_eV,kinetic_eV,electrons]": [[12.3, 44.7, 2, "moved to the ionisation energy"], [12.5, 40.6, 2], [12.8, 25.7, 4], [12.9, 26.0, 2], [13.4, 25.1, 4], [13.7, 27.9, 2], [14.2, 35.7, 4], [14.4, 29.2, 2], [14.7, 29.2, 2], [15.2, 25.2, 4], [15.8, 28.3, 4], [17.3, 28.7, 2], [17.6, 32.3, 4], [19.3, 29.4, 2], [21.7, 38.0, 2], [25.9, 34.9, 4], [29.4, 39.0, 2], [29.9, 15.2, 4], [31.0, 13.7, 2], [37.1, 66.6, 2], [306.1, 435.9, 8], [559.9, 794.4, 2]], "BEB_cross_section_Å²": {"12 eV": 0.14, "15 eV": 1.59, "20 eV": 6.65, "30 eV": 14.3, "50 eV": 21.0, "70 eV": 22.5, "100 eV": 22.1, "200 eV": 17.6, "500 eV": 10.3, "1000 eV": 6.23}, "its_peak": {"eV": 76, "Å²": 22.6}, "BEB_rate_coefficient_for_Maxwellian_electrons_m³_per_s": {"kT = 2 eV": {"value": 2.4e-16, "with_the_methods'_highest_and_lowest_ionisation_energies": [2.3e-16, 2.7e-16]}, "kT = 3 eV": {"value": 2.7e-15, "with_the_methods'_highest_and_lowest_ionisation_energies": [2.6e-15, 2.8e-15]}, "kT = 5 eV": {"value": 2.2e-14, "with_the_methods'_highest_and_lowest_ionisation_energies": [2.2e-14, 2.3e-14]}, "kT = 10 eV": {"value": 1.4e-13, "with_the_methods'_highest_and_lowest_ionisation_energies": [1.4e-13, 1.4e-13]}}, "on_G₀W₀'s_levels": {"G₀W₀_levels_[binding_eV,kinetic_eV,electrons,make-up]": [[11.0, 51.7, 2, "50% O 2p, 28% C 2p"], [11.4, 45.3, 2, "34% C 2p, 32% O 2p"], [12.0, 25.5, 4, "96% Cl 3p"], [12.1, 26.2, 2, "92% Cl 3p"], [12.5, 28.0, 2, "81% Cl 3p"], [12.6, 24.2, 2, "92% Cl 3p"], [12.7, 29.8, 2, "59% Cl 3p"], [13.1, 34.8, 4, "43% C 2p, 24% H 1s"], [13.6, 29.0, 2, "54% C 2p, 39% H 1s"], [13.9, 30.6, 2, "38% C 2p, 24% Cl 3p"], [14.2, 26.7, 2, "39% C 2p, 28% Cl 3p"], [14.4, 26.2, 2, "42% Cl 3p, 25% C 2p"], [14.7, 26.9, 2, "32% C 2p, 29% Cl 3p"], [14.8, 24.9, 2, "38% Cl 3p, 25% C 2p"], [15.9, 30.2, 4, "53% C 2p"], [16.4, 31.2, 2, "43% C 2p"], [17.7, 30.4, 2, "25% Cl 3p, 21% C 2p"], [19.6, 36.6, 2, "29% O 2p"], [22.9, 35.7, 4, "47% C 2s, 31% H 1s"], [25.2, 15.1, 4, "86% Cl 3s"], [25.4, 41.1, 2, "51% C 2s"], [26.4, 14.0, 2, "72% Cl 3s"], [31.2, 65.6, 2, "61% O 2s"], [280.1, 435.5, 8, "99% C 1s", "DFT's"], [523.5, 793.8, 2, "100% O 1s", "DFT's"]], "BEB_cross_section_Å²": {"12 eV": 0.143, "15 eV": 2.61, "20 eV": 8.6, "30 eV": 17.2, "50 eV": 24.2, "70 eV": 25.6, "100 eV": 24.8, "200 eV": 19.5, "500 eV": 11.3, "1000 eV": 6.84}, "its_peak": {"eV": 73, "Å²": 25.6}, "BEB_rate_coefficient_for_Maxwellian_electrons_m³_per_s": {"kT = 2 eV": 3.5e-16, "kT = 3 eV": 3.7e-15, "kT = 5 eV": 2.9e-14, "kT = 10 eV": 1.7e-13}, "agreement": "Its first level, at 10.95 eV, is 4% above ωB97M-V's vertical ionisation energy. Its peak is 13% above that on Hartree–Fock's levels, and its rate at kT = 3 eV is 38% above theirs."}, "in_ωB97M-V": {"dipole_moment_D": 2.55, "mean_polarisability_Å³": 18.3}, "atoms_in_ωB97X-D3(BJ)_Å": "Ge 0.000 0.000 0.000; Cl 1.952 -0.378 0.704; Cl -0.119 2.039 -0.575; Cl -0.341 -1.169 -1.742; C -3.142 0.388 0.285; C -2.494 -0.567 1.286; C -2.954 -0.251 2.708; C -2.781 -2.025 0.930; O -1.052 -0.383 1.321; H -2.808 0.182 -0.745; H -4.236 0.268 0.306; H -2.903 1.434 0.530; H -2.448 -0.912 3.426; H -4.041 -0.395 2.800; H -2.713 0.792 2.965; H -2.266 -2.694 1.636; H -2.437 -2.259 -0.088; H -3.863 -2.225 0.983", "run_times": ["ωB97X-D3(BJ) relaxations of a neutral species, with its vibrations, and its single points in four functionals and with spin–orbit coupling, and its ions at that structure, its Hartree–Fock orbitals and its dipole in small fields, in PySCF (18 atoms): 2,462 s on 8 vCPUs (AMD EPYC).", "ωB97X-D3(BJ) single points of a neutral and its cation, with the neutral's Hartree–Fock orbitals and G0W0 levels, in PySCF (18 atoms): 433 s on 8 vCPUs (AMD EPYC)."]}